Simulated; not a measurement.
{"formula": "RbKGeSe2S", "space_group": "C2/m", "property": "refractive index and optical absorption", "method": {"name": "r²SCAN+rVV10 by independent particles, moved to HSE06's gap, without excitons, local fields, phonons or spin–orbit coupling", "program": "dft", "known_error": "In our tests on 54 crystals with direct gaps over 1.2 eV, it missed the refractive index measured below the gap by 3% on average, while Abbe numbers were about a quarter too high, and absorption near the edge was often only half the measured."}, "notes": ["The onsets share the error of HSE06's gap. In our tests on 150 semiconductors to which it gave 1 to 4 eV, HSE06 missed the measured gap by 0.3 eV on average, and was up to about 1 eV too narrow in ionic ones.", "Coordinates of k are in the reciprocal axes of the conventional cell.", "The remaining notes are on the crystal's structure and ground state.", "The gap in r²SCAN+rVV10 is typically 20 to 30% too narrow, by our tests."], "structure": {"cell": {"a": 13.356, "b": 6.96, "c": 9.724, "beta": 125.2}, "sites": [["Rb", "4i", 0.1971, 0, 0.8295], ["K", "4i", 0.4186, 0, 0.6267], ["Ge", "4i", 0.1274, 0, 0.1939], ["Se", "4g", 0, 0.2562, 0], ["Se", "4i", 0.118, 0, 0.4222], ["S", "4i", 0.3048, 0, 0.2357]], "relaxed_in": "r²SCAN+rVV10", "starting_structure": "a calculated one from the Open Quantum Materials Database"}, "values": {"refractive_index_at_long_wavelengths": 2.08, "electronic_permittivity": 4.33, "refractive_index_at_589_nm": 2.19, "refractive_index_at_589_nm_by_polarisation": {"along b": 2.14, "at 11° from a": 2.17, "at 24° from c": 2.25}, "birefringence_at_long_wavelengths": 0.106, "birefringence_at_589_nm": 0.11, "abbe_number": null, "onset_of_direct_absorption_at_1_per_μm_eV": 2.99, "onset_above_band_gap_eV": 0.59, "onset_of_direct_absorption_at_10_per_μm_eV": 3.53, "direct_absorption_at_589_nm_per_μm": 0, "efficiency_of_an_ideal_solar_cell_0.5_μm_thick_by_direct_absorption_percent": 6.1}, "ground_state": {"method": "r²SCAN+rVV10", "program": "dft", "energy_above_hull_meV_per_atom": 2, "magnetic_order": "none"}, "notes_on_the_results": {"notes": ["Every transition is moved up by 0.59 eV, which makes the least direct gap 2.45 eV, as in HSE06. The band gap in HSE06 is 2.40 eV, and without phonons nothing is absorbed between the two.", "The transition across r²SCAN+rVV10's least direct gap, at the zone-boundary point k = (1, 0, −0.5), is forbidden or nearly so: its Kane energy 2|p|²/m is under 0.01 eV. The first transition at that point whose mean Kane energy is 1 eV or more lies 1.09 eV higher.", "Direct absorption that is under 1 per μm, but can still matter in a thick piece, begins at the least direct gap of 2.45 eV.", "Some polarisation reaches 1 per μm at 2.65 eV, and at 3.21 eV all of them do, a spread of 0.57 eV. The first polarisation lies along b and the last at 5° from a, 90° apart. In between, the strongest absorption falls back to 1.1 per μm, at 2.93 eV.", "Up to 9 eV, the mean ε₂, smoothed by 0.1 eV, has peaks of 3.3 at 4.6 eV, 7.6 at 6.6 eV and 6.1 at 8.2 eV.", "The mean index rises by 0.1065 from 656 to 486 nm, for an Abbe number of 11.2, which doesn't count, since the crystal absorbs at or near those wavelengths.", "Sunlight (AM1.5G) offers 7.5 mA/cm² above the band gap of 2.40 eV, of which a film 500 nm thick on a mirror, with no reflection at its front, absorbs 3.2. With only the radiative loss of a perfect absorber with that gap, a film's efficiency would be 6.1%."]}, "run_times": {"this_property": ["HSE06 single point with band energies (12 atoms, 30 k-points, bands at 5 k-points): 35 s on 16 vCPUs (Intel Xeon).", "r²SCAN+rVV10 single point with independent-particle optics (12 atoms, 48 k-points, 135 bands, k·p interpolation between the k-points): 87 s on 4 vCPUs (Intel Xeon).", "r²SCAN+rVV10 single point with independent-particle optics (12 atoms, 48 k-points, 1 k-point for the optics, 24 empty bands): 46 s on 4 vCPUs (Intel Xeon).", "Together these used 18 vCPU-minutes."]}}